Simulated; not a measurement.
{"step": "CH3CH* → CH3* + CH*", "face": "β-Mo₂N(001)", "about": "Part of a network of reactions for the thermal atomic layer deposition of Mo2N on itself. The slab was cut from the crystal at rev-vdW-DF2's lattice (a = 4.244, c = 7.987 Å), and is 10.3 Å thick, with its lowest 67% of atoms held and Mo and N outermost. In rev-vdW-DF2 it had the lowest surface energy of 12 endings with the film's own formula, of 8 low-index faces that aren't polar, each in its smallest cell. In rev-vdW-DF2's tests of this slab with Cl, CO and an adatom, a finer k-mesh than the energies' moved an energy of adsorption by up to 0.03 eV (1.3%), a wider cell (where the site was the same) by 0.01 eV (0.4%), and more held layers by 0.01 eV (0.6%), where the percentages are of those energies' mean size. In rev-vdW-DF2 3.5% of the bulk crystal's phonon modes are imaginary, down to 125i cm⁻¹, so it may distort, though this slab didn't. By that functional's static energies this ending would take up more N wherever the film is stable, so a lone fragment here binds to a face that would probably be partly covered. Vibrations are taken on a rigid slab, so by the reduced mass the stretch of a bond to one of its N, other than H's, can be a quarter or more too low. The film is taken to be this form of the crystal, though it may grow in another, or be amorphous.", "method": "Plane-wave PAW DFT in our DFT code. rev-vdW-DF2 made the structures and vibrations, from starts that learned potentials proposed, and r²SCAN+rVV10, optB88-vdW and RPBE are single points on those structures. optB88-vdW is close kin to rev-vdW-DF2, so their agreement shows little, and RPBE has no dispersion, so it binds large fragments too weakly. A star marks what is adsorbed. Each fragment is alone in its cell on a clean face, where a film that grows is crowded and rough. Energies are electronic, with no zero-point energy unless they say so. The slab is Mo72N36, with its lowest 72 atoms held, in a cell of 1.08 nm² by 27.5 Å, with a dipole correction. Its k-mesh is 2×2 shifted for structures and 3×3 shifted for energies, which are extrapolated from a Gaussian smearing of 0.2 eV. Each energy had a search for lower electronic states. rev-vdW-DF2's also tested for a magnet, and the other methods have spin only where it found one. Wavenumbers are with the slab held still, so by the reduced mass the stretch of a bond to one of its atoms is too low, by up to about half where that atom is much the lighter. Reactants and products are each at their lowest found, and apart, from runs that aren't among those timed here. Atoms count as bonded within 1.22 times the sum of their covalent radii plus 0.1 Å, and hollows of different stacking aren't told apart.", "search": "The learned potential PET-MAD began 18 scans and 40 guesses with the bonds half made, and refined the lowest, which it also tried at 24 other places. Another learned potential climbed from 32 copies of the lowest tops. DFT tried 2 of the lowest paths, and a lower one may exist. Moves between sites and conformers are taken to be faster than the step. One calculator jumped between all these structures, which is the likely cause of any warning on its trajectory's energy.", "known_errors": ["Against 15 barriers of small molecules on Ru, Rh, Ir and NiAl, derived from measurements (three are those of functionals that match molecular beams, one of them RPBE), the mean absolute error was 0.41 eV (46% of the mean size) in rev-vdW-DF2, 0.50 (55%) in r²SCAN+rVV10, 0.35 (39%) in optB88-vdW and 0.16 (18%) in RPBE. On average rev-vdW-DF2 put the 7 from the gas 0.56 eV (77%) too low, the 5 splittings on the surface 0.29 eV (31%) too low and the 3 recombinations 0.28 eV (22%) too high. In rev-vdW-DF2, 29 differences between them of over 0.2 eV (0.87 on average) were 58% off, and 86% had the right sign. So rev-vdW-DF2 missed our pass mark (0.2 eV and 25%, with differences under 50% off and 85% right in sign). RPBE met it. Trends between faces are barely tested. No measured case had a halogen, a precursor or a large ligand, or was on Mo or a silicide.", "A random 162 steps were searched again on PET-MAD alone, about three times as hard and from another seed. In rev-vdW-DF2 its top was over 0.1 eV lower (about 14% of a typical barrier) in 24, and that much higher in 11. Only 10 of the lower ones were converged saddles that lead to the products, and those were at most 0.5 eV lower.", "As a test of the program alone, VASP made r²SCAN+rVV10 single points on the same structures for 1099 steps of smaller fragments without spin. Its barriers differed from our DFT code's by a mean 0.004 eV (0.6% of their mean size), and by at most 0.03."], "outcome": "The top is a saddle that was converged on DFT's forces, with a negative curvature along its mode. DFT relaxations from its two sides gave the structures before and after it. Those could stop at 0.05 eV/Å, so either may be a shelf and no true minimum.", "top_above_the_reactants_eV": {"rev-vdW-DF2": 0.63, "r²SCAN+rVV10": 0.66, "optB88-vdW": 0.62, "RPBE": 0.61, "range": "0.05 eV, 8% of their mean size (0.04 eV without RPBE)"}, "reaction_energy_eV": {"rev-vdW-DF2": -0.56, "r²SCAN+rVV10": -0.62, "optB88-vdW": -0.59, "RPBE": -0.54, "range": "0.08 eV, 14% of their mean size (0.06 eV without RPBE)", "signs": "agree"}, "rates": {"about": "By transition-state theory, at kT/h over the highest in free energy of the top and the two sides, with no tunnelling, diffusion or count of equivalent paths. Where two fragments meet, a constant is per site, and is to be multiplied by both coverages. The adsorbate's atoms vibrate harmonically on a rigid slab, with imaginary modes and those under 50 cm⁻¹ raised to that, which understates the entropy of what is loosely bound.", "°C": [200, 300, 400], "forward": {"rev-vdW-DF2_zero_point_change_to_the_top_eV": -0.04, "rev-vdW-DF2_prefactor_over_the_top_at_300_°C_per_s": "9.1e+12", "log10_rate_constant_per_s": {"rev-vdW-DF2": [6.6, 7.7, 8.6], "r²SCAN+rVV10": [6.3, 7.5, 8.4], "optB88-vdW": [6.7, 7.8, 8.7], "RPBE": [6.8, 7.9, 8.8], "range": [0.5, 0.4, 0.4], "range_without_RPBE": [0.4, 0.3, 0.3]}}, "backward": {"rev-vdW-DF2_zero_point_change_to_the_top_eV": 0.03, "rev-vdW-DF2_prefactor_over_the_top_at_300_°C_per_s": "6.3e+12", "log10_rate_constant_per_s": {"rev-vdW-DF2": [-0.3, 2.0, 3.6], "r²SCAN+rVV10": [-1.1, 1.3, 3.0], "optB88-vdW": [-0.4, 1.9, 3.5], "RPBE": [0.2, 2.4, 4.0], "range": [1.3, 1.1, 1.0], "range_without_RPBE": [0.8, 0.7, 0.6]}}}, "in_rev-vdW-DF2": {"apart": {"CH3CH*": "C to 4 Mo; H to 1 Mo (×2)", "CH3*": "C to 2 Mo; H to 1 Mo", "CH*": "C to 4 Mo"}, "along_the_path": {"before": {"eV_against_the_top_on_the_structures_mesh": -0.63, "parting_C1–C3_Å": 1.53, "bonded": "C to 4 Mo; H to 1 Mo"}, "top": {"eV_against_the_top_on_the_structures_mesh": 0.0, "parting_C1–C3_Å": 1.96, "bonded": "C to 4 Mo; C to 1 Mo"}, "after": {"eV_against_the_top_on_the_structures_mesh": -1.08, "parting_C1–C3_Å": 2.88, "bonded": "C to 4 Mo; C to 1 Mo"}}, "at_the_top": {"bonds_to_the_slab_Å": {"C1–Mo(s)": [2.17, 2.26, 2.26, 2.5], "C3–Mo(s)": [2.34]}, "own_bonds_Å": {"C1–H2": 1.12, "C3–H4": 1.09, "C3–H5": 1.12, "C3–H6": 1.09}, "bader_charge_e": -0.91, "bader_charges_e": {"C1": -0.8, "H2": 0.03, "C3": -0.19, "H4": 0.03, "H5": -0.0, "H6": 0.03}, "work_function_eV": {"clean": 4.15, "with_it": 3.89}, "d_band_centre_of_the_bonded_atoms_when_clean_eV": -0.3, "largest_move_of_a_slab_atom_Å": 0.16, "wavenumbers_cm-1": "546i 162 197 233 327 396 473 509 706 809 972 1178 1351 1397 2712 2785 3019 3096", "structure_Å": "C1 0.00 0.00 0.85; H2 0.45 0.45 1.77; C3 -1.09 -1.08 2.07; H4 -0.28 -1.57 2.63; H5 -1.87 -1.86 1.87; H6 -1.57 -0.28 2.63; Mo(s) -1.33 -1.32 -0.24; Mo(s) 1.56 1.55 -0.32; Mo(s) -1.27 1.51 -0.25; Mo(s) 1.50 -1.28 -0.25"}}, "run_times": ["a search for a fragment's poses with the learned potential PET-MAD (114 atoms): 183 s on 16 vCPUs (AMD EPYC).", "a search for a step's saddles with the learned potential PET-MAD (114 atoms): 999 s on 16 vCPUs (AMD EPYC).", "rev-vdW-DF2 search for a saddle and its ends in our DFT code, with the learned potential PET-MAD choosing the steps (114 atoms): 656 s on 16 vCPUs (AMD EPYC).", "rev-vdW-DF2 relaxation of a slab in our DFT code (108 atoms): 56 s on 16 vCPUs (AMD EPYC).", "rev-vdW-DF2 single point on a slab in our DFT code, with a search for lower electronic states, 3 runs (108 to 114 atoms): 31 to 1,487 s each on 16 vCPUs (AMD EPYC, Intel Xeon).", "r²SCAN+rVV10 single point on a slab in our DFT code, with a search for lower electronic states, 2 runs (108 to 114 atoms): 227 to 342 s each on 16 vCPUs (AMD EPYC, Intel Xeon).", "optB88-vdW single point on a slab in our DFT code, with a search for lower electronic states, 2 runs (108 to 114 atoms): 81 to 95 s each on 16 vCPUs (AMD EPYC, Intel Xeon).", "RPBE single point on a slab in our DFT code, with a search for lower electronic states, 2 runs (108 to 114 atoms): 88 to 122 s each on 16 vCPUs (Intel Xeon).", "searches for saddles and their ends with a learned potential, and not DFT (114 atoms): 30 s on one shared H100.", "rev-vdW-DF2 force constants of an adsorbate by finite differences in our DFT code (114 atoms): 777 s on 16 vCPUs (AMD EPYC)."]}